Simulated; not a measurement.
{"material": "amorphous SiO₂/largely crystalline HfO₂ with an oxide layer of 75% Ac and 25% Pb", "family": "dipole layers between amorphous silica and largely crystalline hafnia", "design": {"dopant": "Pb", "codopant": "Ac", "share": 75}, "added_cations_1e14_per_cm2": {"Ac": 5.44, "Pb": 1.81}, "method": "Learned potentials made this structure. NEP89 quenched the two films, and PET-MAD relaxed them, and then, with every mass set to 25 u, melted the middle of the stack at 5000 K, held it at 3200 K for 4.5 ps, cooled it to 1400 K in 9 ps and then to 100 K, and relaxed it. r²SCAN at 500 eV (PAW, Γ point, dipole correction) then relaxed it for up to 12 steps, towards 0.12 eV/Å. Atoms tagged 0 stayed where the potentials put them, and those tagged 2 moved as one body. The undoped stacks' and crystalline oxides' values were calculated beforehand in the DFT code, with the same PAW files. A threshold shift is the vacuum step of a blank, which is the same stack with a layer of HfO₂, less this stack's.", "check_against_measurements": "This method missed its check: for six elements, differences between mean shifts were 0.32 V off, where 0.25 was allowed and predicting no change gives 0.44. That supports a large change's direction, and not its size. The other quantities are unchecked. No measured shift was compared for Ac. No measured shift was compared for Pb.", "limits": "There is no silicon channel, gate metal or fixed charge, and the layer was put at the interface by hand. The potentials have no explicit long-range electrostatics. PET-MAD's energies favour large dipoles more than r²SCAN's do, so it probably exaggerates differences between layers. The slab's free faces can set its gap. The melt's height is fixed by an assumed volume for each oxide, which the added thickness mostly repeats.", "note": "This is one small glass. Its step scatters from glass to glass by 0.6 to 1.2 V, depending on the layer, so only the mean of many is a prediction. A state's shares are as the DFT code divides it among the atoms, and another division would give other shares.", "zero_of_the_shifts": "The blank only adds HfO₂ to HfO₂, which should shift nothing, yet its vacuum step lies 0.26 ± 0.05 V from that of the stack with no layer, for an unknown cause. So the zero of these shifts is unsure by about that much, and those from the blank were mostly more negative than the measured ones.", "threshold_shift_of_all_cells_V": {"mean": -0.815, "standard_error": 0.072, "cells": 127, "mean_from_the_stack_with_no_layer": -0.549}, "r2SCAN": {"vacuum_step_hafnia_less_silica_eV": -0.239, "slab_gap_eV": 2.795, "highest_filled_state_shares": {"Si": 0.0, "O": 0.93, "Hf": 0.04, "Ac": 0.02, "Pb": 0.0}, "lowest_empty_state_shares": {"Si": 0.02, "O": 0.34, "Hf": 0.0, "Ac": 0.0, "Pb": 0.64}, "threshold_shift_V": -1.602, "largest_force_left_eV_per_angstrom": 0.11, "dopants": {"Ac": {"effective_coordination_number": 5.77, "oxygen_bond_angstrom": 2.52, "share_of_its_oxygens_on_Si": 0.38, "share_of_its_oxygens_on_Hf": 0.62}, "Pb": {"effective_coordination_number": 2.14, "oxygen_bond_angstrom": 2.227, "share_of_its_oxygens_on_Si": 1.0, "share_of_its_oxygens_on_Hf": 0.0}}, "Si_O_Si_bridges": 42, "oxygens_on_one_Si": 12, "O_O_bonds": 0}, "structure_from_the_learned_potentials": {"cell_angstrom": [10.5, 10.5, 30.0], "elements": "Si O O O O Si Si O O O Si O Si O O Si Si O Si Si O O O O O O O Si O O Si O O O O O O O Si O Si Si O O Si O Si O O O O Si O O O O Si O O O Si O O Si O O Si O O Si Si Si O O O O Hf O O Hf Hf O O O O O Hf O O O O O Hf O O O Hf O O O O O O Hf O O Hf Hf Hf O O O O O Hf O O Hf Hf Hf O O Hf O O Hf O O O O Hf Hf O O Hf O Hf O Hf Hf O Hf Hf O O Ac O Ac O O Ac Ac O O Ac O O Pb O Ac O Pb O", "tags": "1111101001001000110101010100110100111100100110101001001000011110010110111121112112111211121211222122111121221212211111122222212121221122221222221111111111111111111", "positions_angstrom": [[2.405, 8.185, 14.108], [7.77, 9.126, 12.065], [2.409, 7.776, 12.47], [9.356, 7.361, 13.354], [2.499, 3.0, 15.408], [1.683, 9.349, 6.001], [9.363, 6.065, 12.397], [3.358, 4.165, 8.597], [4.925, 0.256, 5.758], [8.918, 8.834, 9.738], [9.61, 0.079, 6.185], [5.833, 0.377, 8.225], [5.331, 8.196, 13.415], [0.012, 7.313, 8.877], [5.95, 8.423, 5.429], [5.747, 9.278, 8.495], [8.103, 1.731, 10.11], [2.954, 5.247, 12.252], [7.364, 8.308, 6.273], [8.42, 3.197, 12.822], [2.105, 6.207, 7.844], [1.6, 3.05, 12.17], [8.967, 1.576, 6.007], [1.82, 7.01, 15.084], [4.511, 8.769, 7.55], [5.801, 9.002, 10.087], [7.072, 8.589, 7.856], [4.584, 9.181, 5.956], [9.413, 0.85, 10.404], [4.029, 8.308, 14.401], [1.116, 0.447, 8.306], [6.869, 0.793, 10.723], [8.209, 4.13, 6.697], [3.106, 8.949, 5.278], [4.978, 2.187, 16.229], [4.922, 7.024, 12.279], [7.099, 2.828, 13.705], [3.858, 4.49, 17.164], [8.014, 2.541, 6.929], [8.266, 6.064, 8.598], [9.098, 8.959, 13.007], [0.682, 6.831, 7.473], [0.907, 7.991, 6.394], [0.353, 5.369, 12.436], [6.499, 9.818, 11.335], [1.533, 2.036, 8.291], [10.007, 9.858, 10.417], [8.243, 2.182, 8.501], [1.452, 4.927, 10.109], [2.145, 10.183, 7.313], [6.48, 2.259, 6.522], [9.045, 7.201, 9.499], [10.131, 0.107, 7.743], [10.202, 5.732, 6.817], [8.39, 4.89, 12.955], [7.892, 6.78, 6.104], [8.597, 5.654, 7.048], [3.987, 2.076, 7.331], [8.492, 9.428, 5.866], [9.119, 9.844, 14.32], [1.571, 4.543, 11.667], [3.466, 6.58, 10.11], [8.176, 2.966, 11.191], [5.31, 1.259, 6.962], [0.48, 10.253, 5.307], [3.485, 1.932, 9.955], [3.064, 2.584, 8.529], [1.027, 10.193, 9.781], [5.411, 9.627, 12.559], [2.675, 5.5, 9.164], [3.419, 6.741, 11.738], [3.984, 3.415, 15.922], [8.35, 2.773, 18.699], [7.176, 2.758, 20.97], [1.932, 9.361, 22.908], [7.358, 7.981, 20.677], [7.123, 9.398, 19.228], [7.108, 8.063, 17.525], [8.931, 9.361, 22.907], [1.602, 7.305, 17.227], [1.748, 6.738, 20.593], [3.682, 9.035, 24.721], [5.444, 3.075, 19.023], [0.064, 2.632, 20.47], [0.118, 0.206, 21.077], [1.928, 1.389, 22.707], [8.593, 6.658, 17.409], [0.197, 5.474, 20.977], [5.137, 8.464, 19.565], [5.431, 4.11, 22.907], [3.74, 2.913, 20.868], [8.932, 4.113, 22.91], [5.576, 6.878, 20.622], [3.691, 0.34, 20.855], [3.681, 1.342, 24.661], [0.18, 6.594, 24.672], [3.683, 10.474, 23.19], [7.425, 5.11, 16.74], [7.182, 6.593, 24.666], [1.933, 4.113, 22.906], [0.164, 8.041, 20.99], [7.147, 0.182, 21.034], [0.601, 9.039, 17.176], [5.416, 1.598, 20.582], [0.184, 3.783, 24.72], [1.57, 0.459, 18.953], [5.431, 7.889, 24.297], [0.18, 10.476, 23.191], [7.089, 4.153, 19.536], [7.18, 3.783, 24.722], [10.405, 6.018, 16.741], [0.181, 9.037, 24.72], [8.929, 1.389, 22.71], [3.467, 7.905, 17.078], [3.741, 4.281, 19.263], [1.952, 5.749, 18.764], [4.788, 4.439, 14.845], [8.854, 1.516, 20.535], [9.046, 6.808, 20.653], [8.931, 7.889, 24.298], [8.933, 6.64, 22.713], [3.683, 6.593, 24.669], [5.431, 2.638, 24.296], [5.429, 1.388, 22.711], [0.181, 1.343, 24.663], [1.954, 1.708, 20.547], [7.18, 9.034, 24.721], [1.964, 8.259, 19.245], [5.429, 6.636, 22.713], [8.688, 5.489, 19.044], [8.932, 2.638, 24.296], [1.93, 7.89, 24.301], [3.657, 5.803, 20.903], [7.199, 5.493, 21.107], [0.182, 5.228, 23.198], [5.432, 9.36, 22.905], [3.682, 5.227, 23.196], [7.182, 1.342, 24.668], [0.216, 9.458, 19.434], [7.182, 5.225, 23.195], [1.93, 6.64, 22.716], [1.932, 2.638, 24.293], [7.183, 10.476, 23.194], [3.681, 3.784, 24.721], [5.858, 0.434, 18.836], [3.693, 9.946, 18.336], [9.368, 7.891, 18.874], [0.13, 3.867, 18.433], [10.301, 9.378, 11.936], [9.736, 2.669, 13.528], [7.296, 2.719, 16.3], [0.252, 0.334, 15.603], [8.907, 0.033, 19.034], [5.565, 5.628, 19.056], [0.619, 4.234, 14.821], [8.941, 6.499, 10.934], [2.259, 2.969, 18.901], [2.466, 1.044, 11.628], [1.742, 9.614, 14.334], [5.294, 6.586, 16.349], [6.452, 7.594, 14.349], [5.527, 4.261, 12.803], [9.991, 2.71, 16.295]]}, "structure_after_r2SCAN": {"cell_angstrom": [10.5, 10.5, 30.0], "elements": "Si O O O O Si Si O O O Si O Si O O Si Si O Si Si O O O O O O O Si O O Si O O O O O O O Si O Si Si O O Si O Si O O O O Si O O O O Si O O O Si O O Si O O Si O O Si Si Si O O O O Hf O O Hf Hf O O O O O Hf O O O O O Hf O O O Hf O O O O O O Hf O O Hf Hf Hf O O O O O Hf O O Hf Hf Hf O O Hf O O Hf O O O O Hf Hf O O Hf O Hf O Hf Hf O Hf Hf O O Ac O Ac O O Ac Ac O O Ac O O Pb O Ac O Pb O", "tags": "1111101001001000110101010100110100111100100110101001001000011110010110111121112112111211121211222122111121221212211111122222212121221122221222221111111111111111111", "positions_angstrom": [[2.339, 8.308, 13.95], [7.751, 9.161, 12.019], [2.401, 7.91, 12.301], [9.281, 7.42, 13.352], [2.281, 2.778, 15.234], [1.683, 9.349, 6.001], [9.287, 6.136, 12.386], [3.358, 4.165, 8.597], [4.925, 0.256, 5.758], [8.922, 8.871, 9.689], [9.61, 0.079, 6.185], [5.833, 0.377, 8.225], [5.3, 8.227, 13.367], [0.012, 7.313, 8.877], [5.95, 8.423, 5.429], [5.747, 9.278, 8.495], [8.089, 1.755, 10.109], [2.88, 5.362, 12.213], [7.364, 8.308, 6.273], [8.353, 3.259, 12.751], [2.105, 6.207, 7.844], [1.593, 3.141, 12.15], [8.967, 1.576, 6.007], [1.645, 7.156, 14.874], [4.511, 8.769, 7.55], [5.794, 9.021, 10.079], [7.072, 8.589, 7.856], [4.584, 9.181, 5.956], [9.4, 0.877, 10.414], [3.96, 8.298, 14.304], [1.116, 0.447, 8.306], [6.842, 0.831, 10.709], [8.209, 4.13, 6.697], [3.106, 8.949, 5.278], [4.786, 2.122, 16.025], [4.915, 7.063, 12.209], [6.998, 2.867, 13.569], [3.57, 4.435, 16.909], [8.014, 2.541, 6.929], [8.266, 6.064, 8.598], [9.054, 9.022, 13.005], [0.682, 6.831, 7.473], [0.907, 7.991, 6.394], [0.284, 5.453, 12.363], [6.477, 9.856, 11.327], [1.533, 2.036, 8.291], [9.992, 9.882, 10.417], [8.243, 2.182, 8.501], [1.424, 4.957, 10.069], [2.145, 10.183, 7.313], [6.48, 2.259, 6.522], [9.031, 7.233, 9.487], [10.131, 0.107, 7.743], [10.202, 5.732, 6.817], [8.344, 4.94, 12.928], [7.892, 6.78, 6.104], [8.597, 5.654, 7.048], [3.987, 2.076, 7.331], [8.492, 9.428, 5.866], [9.054, 9.955, 14.274], [1.519, 4.629, 11.641], [3.496, 6.588, 10.051], [8.134, 3.038, 11.113], [5.31, 1.259, 6.962], [0.48, 10.253, 5.307], [3.48, 1.931, 9.951], [3.064, 2.584, 8.529], [1.013, 10.208, 9.777], [5.377, 9.678, 12.532], [2.675, 5.5, 9.164], [3.41, 6.818, 11.672], [3.754, 3.307, 15.713], [8.129, 2.818, 18.552], [6.904, 2.83, 20.752], [1.669, 9.443, 22.664], [7.149, 8.035, 20.379], [6.812, 9.487, 19.003], [6.922, 8.103, 17.371], [8.668, 9.443, 22.663], [1.342, 7.395, 17.02], [1.506, 6.824, 20.36], [3.419, 9.117, 24.477], [5.192, 3.155, 18.79], [-0.196, 2.687, 20.308], [-0.131, 0.266, 20.841], [1.665, 1.47, 22.463], [8.356, 6.695, 17.135], [-0.053, 5.545, 20.729], [4.888, 8.567, 19.376], [5.168, 4.191, 22.663], [3.492, 3.01, 20.646], [8.669, 4.195, 22.666], [5.324, 6.95, 20.375], [3.425, 0.429, 20.62], [3.418, 1.424, 24.417], [-0.083, 6.676, 24.427], [3.42, 10.556, 22.946], [7.183, 5.092, 16.575], [6.918, 6.675, 24.422], [1.669, 4.195, 22.661], [-0.097, 8.128, 20.782], [6.87, 0.254, 20.8], [0.535, 9.201, 16.955], [5.152, 1.682, 20.338], [-0.079, 3.865, 24.476], [1.305, 0.55, 18.717], [5.168, 7.971, 24.053], [-0.083, 10.558, 22.947], [6.826, 4.225, 19.307], [6.917, 3.865, 24.478], [10.196, 6.061, 16.475], [-0.083, 9.119, 24.476], [8.666, 1.471, 22.466], [3.242, 7.873, 16.927], [3.477, 4.339, 19.03], [1.732, 5.82, 18.548], [4.475, 4.342, 14.59], [8.598, 1.57, 20.301], [8.823, 6.892, 20.394], [8.668, 7.971, 24.053], [8.669, 6.722, 22.469], [3.42, 6.675, 24.425], [5.168, 2.719, 24.052], [5.166, 1.47, 22.466], [-0.082, 1.425, 24.419], [1.694, 1.77, 20.316], [6.916, 9.116, 24.477], [1.751, 8.349, 19.066], [5.166, 6.718, 22.469], [8.384, 5.576, 18.814], [8.668, 2.72, 24.052], [1.667, 7.972, 24.056], [3.408, 5.882, 20.687], [6.918, 5.564, 20.87], [-0.081, 5.31, 22.954], [5.169, 9.441, 22.661], [3.419, 5.309, 22.951], [6.919, 1.424, 24.423], [-0.01, 9.522, 19.187], [6.919, 5.307, 22.951], [1.667, 6.722, 22.472], [1.668, 2.72, 24.049], [6.92, 10.558, 22.949], [3.418, 3.866, 24.476], [5.595, 0.537, 18.586], [3.414, 10.004, 18.06], [9.386, 7.807, 18.544], [-0.132, 4.012, 18.327], [10.272, 9.389, 11.924], [9.666, 2.686, 13.414], [7.148, 2.632, 16.185], [0.291, 0.596, 15.431], [8.642, 0.023, 18.82], [5.279, 5.71, 18.803], [0.527, 4.315, 14.736], [8.862, 6.574, 10.924], [1.995, 3.031, 18.694], [2.427, 1.105, 11.68], [1.797, 9.792, 14.124], [5.039, 6.516, 16.182], [6.414, 7.642, 14.305], [5.332, 4.12, 12.639], [9.79, 2.827, 16.177]]}, "run_times": ["melt and quench of 2 cells with the learned potential PET-MAD, 64 runs (163 atoms): 2,033 to 6,212 s each on 4 vCPUs (AMD EPYC, Intel Xeon).", "r²SCAN relaxation, 128 runs (163 atoms): 341 to 1,994 s each on 16 vCPUs (AMD EPYC, Intel Xeon).", "HSE06 single point, 4 runs (163 atoms): 802 to 1,280 s each on 16 vCPUs (AMD EPYC, Intel Xeon)."]}